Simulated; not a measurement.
{"formula": "Si", "space_group": "Fd-3m", "property": "a dopant's or impurity's charge states, levels and formation energy", "of": {"defect": "Pt on Si's site"}, "series": ["Guests on Si's site in Si (Fd-3m)", "Pt on Si's site in different crystals"], "results": {"r²SCAN": {"method": {"name": "r²SCAN supercell at one k-point, searched from several starting structures in PBEsol, corrected for its size, and set against HSE06's band edges, with the energies of the states that are stable or nearly so from a larger supercell of 128 atoms at four k-points", "program": "VASP 6.6.1 for the supercells and the alignment of the band edges, and our DFT code for the host's permittivities, gap in HSE06 and competing phases, with our own scripts for the search, the relaxations and the size correction", "known_error": "As it's run here, against 33 measured levels of 4d and 5d metals on a site (21 in Si or Ge), this method was 0.18 eV off on average, or 14% of the gap (35% at worst), and mostly too high, where guessing mid-gap is 26% off. Any that it didn't find in the gap (5) count as at its edge. That passed our mark. The tests of the method as it's run here weren't blind: the calculation, and our rules for which values count, were refined after results on those cases had been seen, though nothing was fitted to them. Formation energies were checked only for 8 interstitial 3d metals in Si, and were 0.43 eV (16%) from measured ones on average, and mostly too low.", "formation_energies": "They are VASP's, all lowered by 0.02 eV, which is our DFT code's difference from it on single points at a charge of 0, each with its own elements. That is because VASP's PAW files here are lighter."}, "values": {"host_band_gap_in_HSE06_eV": 1.14, "stable_charges": [2, 1, 0, -1], "transition_levels": [{"charges": "+2/+1", "above_valence_band_eV": 0.03, "below_conduction_band_eV": 1.11}, {"charges": "+1/0", "above_valence_band_eV": 0.46, "below_conduction_band_eV": 0.68}, {"charges": "0/-1", "above_valence_band_eV": 0.96, "below_conduction_band_eV": 0.18}], "formation_energy_with_fermi_level_at_valence_band_top_eV": {"+2": 1.27, "+1": 1.3, "0": 1.77, "-1": 2.73, "-2": 4.15}, "formation_energy_with_fermi_level_in_mid_gap_eV": 1.77, "growth_for_these_energies": {"favours_the_defect": "most", "chemical_potentials_from_elements_at_0_K_eV": {"Pt": -1.38, "Si": 0.0}, "in_equilibrium_with": ["solid PtSi from the Materials Project"]}, "unpaired_electrons": {"+2": 0, "+1": 1, "0": 0, "-1": 1}, "capture_of_a_carrier": {"check_of_the_relaxation_energy": {"method": "r²SCAN in VASP, on its own structures, corrected for each cell's size", "in_the_first_supercell_at_one_k_point_eV": 0.17, "in_128_atoms_with_four_k_points_eV": 0.04, "note": "If the defect's level is nearly degenerate, those four can hide a real Jahn–Teller distortion, and that cell's value may itself be too low."}, "doubt": "In r²SCAN a larger supercell with four k-points makes the relaxation energy 76% lower. If the defect's level is nearly degenerate, those four can hide a real Jahn–Teller distortion, and that cell's value may itself be too low. Neither cell's value is known to be right. This capture's own is the first cell's, so it and the distance, Huang–Rhys factor, barrier and emission that go with it can't be trusted. The zero-phonon line doesn't depend on it.", "charge_before": 1, "captures": "electron", "zero_phonon_line_eV": 0.68, "relaxation_energy_eV": 0.17, "mean_phonon_energy_meV": 34, "huang_rhys_factor": null, "classical_barrier_to_nonradiative_capture_eV": null, "emission_peak_if_radiative_eV": null, "emission_width_at_300_K_eV": null}}, "bader_charges": {"method": "Bader's partition of r²SCAN's density in our DFT code, on VASP's structures and spins, in units of e. They are usually much smaller than formal charges.", "doubt": "For this defect, or for many in silicon, our DFT code warned of the partition, or left some electrons in basins without a nucleus. So all these charges may be far off.", "by_the_cell's_charge": {"+2": {"guest": -1.57, "atom_that_it_replaces": 0.0, "nearest_neighbours": [{"element": "Si", "count": 4, "mean_charge": 0.33, "in_the_perfect_crystal": 0.0}]}, "+1": {"guest": -1.73, "atom_that_it_replaces": 0.0, "nearest_neighbours": [{"element": "Si", "count": 4, "mean_charge": 0.4, "in_the_perfect_crystal": 0.0}]}, "0": {"guest": -1.9, "atom_that_it_replaces": 0.0, "nearest_neighbours": [{"element": "Si", "count": 4, "mean_charge": 0.49, "in_the_perfect_crystal": 0.0}]}, "−1": {"guest": -2.04, "atom_that_it_replaces": 0.0, "nearest_neighbours": [{"element": "Si", "count": 4, "mean_charge": 0.63, "in_the_perfect_crystal": 0.0}]}}}, "second_code": {"method": "Our DFT code repeated the stable states in r²SCAN as single points on VASP's structures and spins, with its own PAW files and its own energies of the elements. It then searched each for a lower electronic state, with the spin free and the atoms held. The structures, the band edges, any change in a larger supercell and any hydrogen-like estimate are taken from the first calculation, so those aren't checked.", "levels_above_valence_band": {"(+2/+1)": {"VASP_eV": 0.03, "dft_eV": 0.03, "difference_as_percent_of_the_gap": 0.2}, "(+1/0)": {"VASP_eV": 0.46, "dft_eV": 0.45, "difference_as_percent_of_the_gap": -0.7}, "(0/−1)": {"VASP_eV": 0.96, "dft_eV": 0.96, "difference_as_percent_of_the_gap": -0.5}}, "formation_energy_from_the_elements_in_mid_gap": {"VASP_eV": 0.4, "dft_eV": 0.39, "difference_as_percent": -4.5}, "search_by_charge": {"+2": "It found no state more than 0.05 eV lower.", "+1": "It found no state more than 0.05 eV lower.", "0": "It found no state more than 0.05 eV lower.", "−1": "It found no state more than 0.05 eV lower."}}, "g0w0": {"method": "Our DFT code ran G₀W₀ from r²SCAN, without spin–orbit coupling, on the host's own cell, with a k-mesh of 5×5×5, and on the defect's closed shells, with the supercell's 54 sites and one k-point. A closed shell's quasiparticle gives the level with the atoms held, and our own code corrects that for the cell's size, taking its charge as a point. VASP's energy of the relaxation that follows is added where an electron leaves, and subtracted where one arrives. A level that takes several electrons at once is the mean of its steps. These levels weren't converged in the cell's size or checked against measurements, and a d or f level can depend strongly on the functional from which G₀W₀ starts.", "host's_gap_eV": 1.29, "levels": {"(+2/+1)": {"r²SCAN's_level_as_percent_of_HSE06's_gap": 3, "G₀W₀'s_level_above_its_valence_band_eV": -0.01, "as_percent_of_its_gap": -1, "steps": [{"from_charge": 2, "to_charge": 1, "G₀W₀'s_level_with_the_atoms_held_eV": -0.13, "r²SCAN's_relaxation_energy_eV": 0.14, "change_in_a_larger_supercell_eV": 0.26}]}, "(+1/0)": {"r²SCAN's_level_as_percent_of_HSE06's_gap": 40, "G₀W₀'s_level_above_its_valence_band_eV": 0.52, "as_percent_of_its_gap": 40, "steps": [{"from_charge": 0, "to_charge": 1, "G₀W₀'s_level_with_the_atoms_held_eV": 0.03, "r²SCAN's_relaxation_energy_eV": 0.24, "change_in_a_larger_supercell_eV": 0.25}]}, "(0/−1)": {"r²SCAN's_level_as_percent_of_HSE06's_gap": 84, "G₀W₀'s_level_above_its_valence_band_eV": 0.97, "as_percent_of_its_gap": 75, "steps": [{"from_charge": 0, "to_charge": -1, "G₀W₀'s_level_with_the_atoms_held_eV": 1.19, "r²SCAN's_relaxation_energy_eV": 0.14, "change_in_a_larger_supercell_eV": -0.08}]}}}}, "HSE06": {"method": {"name": "HSE06 supercell at one k-point, with the atoms relaxed from where r²SCAN left them after a search in PBEsol, and corrected for its size, with r²SCAN's changes of energy in a larger supercell of 128 atoms at four k-points", "program": "Our DFT code, after the semilocal runs in VASP 6.6.1, with our own scripts for the search, the relaxations and the size correction", "known_error": "As it's run here, against 33 measured levels of 4d and 5d metals on a site (21 in Si or Ge), this method was 0.12 eV off on average, or 10% of the gap (32% at worst), and mostly too high, where guessing mid-gap is 26% off. Any that it didn't find in the gap (6) count as at its edge. That passed our mark. The tests of the method as it's run here weren't blind: the calculation, and our rules for which values count, were refined after results on those cases had been seen, though nothing was fitted to them."}, "values": {"host_band_gap_eV": 1.14, "stable_charges": [1, 0, -1], "transition_levels": [{"charges": "+1/0", "above_valence_band_eV": 0.34, "below_conduction_band_eV": 0.8}, {"charges": "0/-1", "above_valence_band_eV": 0.9, "below_conduction_band_eV": 0.24}]}}, "DD-RSH-CAM": {"method": {"name": "DD-RSH-CAM supercell at one k-point, with the atoms relaxed from where r²SCAN left them after a search in PBEsol, and corrected for its size, with r²SCAN's changes of energy in a larger supercell of 128 atoms at four k-points", "program": "Our DFT code, after the semilocal runs in VASP 6.6.1, with our own scripts for the search, the relaxations and the size correction", "known_error": "As it's run here, against 31 measured levels of 4d and 5d metals on a site (21 in Si or Ge), this method was 0.17 eV off on average, or 13% of the gap (32% at worst), and mostly too high, where guessing mid-gap is 25% off. Any that it didn't find in the gap (6) count as at its edge. That passed our mark. It gave no value for 2 more. The tests of the method as it's run here weren't blind: the calculation, and our rules for which values count, were refined after results on those cases had been seen, though nothing was fitted to them."}, "values": {"host_band_gap_eV": 1.09, "stable_charges": [1, 0, -1], "transition_levels": [{"charges": "+1/0", "above_valence_band_eV": 0.35, "below_conduction_band_eV": 0.73}, {"charges": "0/-1", "above_valence_band_eV": 0.91, "below_conduction_band_eV": 0.18}], "capture_of_a_carrier": {"check_of_the_relaxation_energy": {"method": "r²SCAN in VASP, on its own structures, corrected for each cell's size", "in_the_first_supercell_at_one_k_point_eV": 0.17, "in_128_atoms_with_four_k_points_eV": 0.04, "note": "If the defect's level is nearly degenerate, those four can hide a real Jahn–Teller distortion, and that cell's value may itself be too low."}, "doubt": "In r²SCAN a larger supercell with four k-points makes the relaxation energy 76% lower. If the defect's level is nearly degenerate, those four can hide a real Jahn–Teller distortion, and that cell's value may itself be too low. Neither cell's value is known to be right. This capture's own is the first cell's, so it and the distance, Huang–Rhys factor, barrier and emission that go with it can't be trusted. The zero-phonon line doesn't depend on it.", "charge_before": 1, "captures": "electron", "zero_phonon_line_eV": 0.73, "relaxation_energy_eV": 0.22, "mean_phonon_energy_meV": 34, "huang_rhys_factor": null, "classical_barrier_to_nonradiative_capture_eV": null, "emission_peak_if_radiative_eV": null, "emission_width_at_300_K_eV": null}}}}, "formation_energy_from_the_elements_in_mid_gap": {"about": "The guest comes from its element at 0 K, and any atom that it replaces returns to its own, so no compound limits their chemical potentials. The Fermi level is in the middle of HSE06's gap, and each method has its own lowest charge there. The elements have r²SCAN's structures and magnetic orders in each method, but for weak moments and moves worth under 0.05 eV, and any change that r²SCAN found in a larger supercell is added in each. Unless it's noted otherwise, the r²SCAN and rev-vdW-DF2 values are VASP's, shifted by our DFT code's difference from it on single points in r²SCAN. The HSE06 value comes from the same code and supercells as its levels, with no dispersion forces. The rev-vdW-DF2 value comes from single points in VASP on r²SCAN's structures and spins, at each charge within 0.5 eV of the lowest in r²SCAN. HSE06's and rev-vdW-DF2's formation energies haven't been checked against measurements. HSE06's value rests on elemental Pt, and a hybrid is poorly suited to a metal with partly filled d bands.", "r²SCAN": {"program": "VASP, shifted towards our DFT code", "charge": 0, "energy_eV": 0.39}, "HSE06": {"program": "our DFT code", "charge": 0, "energy_eV": 0.47, "by_charge_with_fermi_level_at_valence_band_top_eV": {"+1": 0.14, "0": 0.47, "−1": 1.37}}, "rev-vdW-DF2": {"program": "VASP, shifted towards our DFT code", "charge": 0, "energy_eV": 0.43}, "agreement": {"on_the_sign": "they agree", "spread_eV": 0.08, "spread_as_percent_of_the_mean_size": 19}}, "explaining_quantities": {"about": "These are for the first supercell, and the charges that came out stable, except those whose energy is only an estimate. Each functional relaxes from the last one's structure, and stops once it's predicted to gain under 8 meV more (16 in r²SCAN, after its first step), so distances may be a few hundredths of an Å off its own minimum, or still the last one's. One k-point can split bonds that should be equal, by as much as 6% for a soft centre in a narrow gap, and so a splitting of that size doesn't show a real distortion. A guest's move off its site may be false too. Orbitals are Kohn–Sham ones at the supercell's one k-point, which misses the band edges, and count from that functional's own valence-band top with no correction for the cell's charge, so they aren't transition levels. The nearest atoms needn't all be bonded.", "host_band_edges_on_r²SCAN's_structure_with_the_mean_potentials_aligned": {"r²SCAN": {"valence_band_top_eV": 0.0, "conduction_band_bottom_eV": 0.79}, "HSE06": {"valence_band_top_eV": -0.26, "conduction_band_bottom_eV": 0.88}}, "host_static_permittivity_in_r²SCAN_principal_values": [11.7, 11.7, 11.7], "r²SCAN": {"moments_and_shares": "within VASP's atomic spheres", "nearest_atoms_of_the_replaced_atom_Å": {"Si": [2.35, 2.35, 2.36, 2.36]}, "by_charge": {"+2": {"no_atom_moved_in_this_functional": true, "nearest_atoms_Å": {"Si": [2.37, 2.37, 2.38, 2.38]}, "guest_off_its_site_Å": 0.07, "largest_move_of_a_host_atom_Å": 0.06, "the_cell's_moment_μB": 0, "highest_filled_orbital": {"eV": -0.42, "percent_on_the_guest": 8}, "lowest_empty_orbital": {"eV": 0.01, "percent_on_the_guest": 39}}, "+1": {"no_atom_moved_in_this_functional": true, "nearest_atoms_Å": {"Si": [2.34, 2.35, 2.36, 2.36]}, "guest_off_its_site_Å": 0.06, "largest_move_of_a_host_atom_Å": 0.1, "the_cell's_moment_μB": 1, "moment_on_the_guest_μB": 0.18, "highest_filled_orbital": {"eV": -0.28, "percent_on_the_guest": 34}, "lowest_empty_orbital": {"eV": 0.21, "percent_on_the_guest": 40}}, "0": {"no_atom_moved_in_this_functional": true, "nearest_atoms_Å": {"Si": [2.3, 2.32, 2.35, 2.35]}, "guest_off_its_site_Å": 0.2, "largest_move_of_a_host_atom_Å": 0.24, "the_cell's_moment_μB": 0, "highest_filled_orbital": {"eV": -0.13, "percent_on_the_guest": 34}, "lowest_empty_orbital": {"eV": 0.75, "percent_on_the_guest": 40}}, "-1": {"no_atom_moved_in_this_functional": true, "nearest_atoms_Å": {"Si": [2.3, 2.31, 2.32, 2.32]}, "guest_off_its_site_Å": 0.2, "largest_move_of_a_host_atom_Å": 0.17, "the_cell's_moment_μB": 1, "moment_on_the_guest_μB": 0.2, "highest_filled_orbital": {"eV": 0.54, "percent_on_the_guest": 41}, "lowest_empty_orbital": {"eV": 0.91, "percent_on_the_guest": 41}}}}, "HSE06": {"moments_and_shares": "Hirshfeld's and Voronoi's, in our DFT code", "nearest_atoms_of_the_replaced_atom_Å": {"Si": [2.35, 2.35, 2.36, 2.36]}, "by_charge": {"+1": {"nearest_atoms_Å": {"Si": [2.37, 2.37, 2.39, 2.39]}, "guest_off_its_site_Å": 0.07, "largest_move_of_a_host_atom_Å": 0.12, "the_cell's_moment_μB": 1, "moment_on_the_guest_μB": 0.24, "highest_filled_orbital": {"eV": -0.25, "percent_on_the_guest": 18}, "lowest_empty_orbital": {"eV": 0.6, "percent_on_the_guest": 22}}, "0": {"nearest_atoms_Å": {"Si": [2.32, 2.33, 2.36, 2.36]}, "guest_off_its_site_Å": 0.22, "largest_move_of_a_host_atom_Å": 0.24, "the_cell's_moment_μB": 0, "highest_filled_orbital": {"eV": -0.12, "percent_on_the_guest": 17}, "lowest_empty_orbital": {"eV": 1.17, "percent_on_the_guest": 22}}, "-1": {"nearest_atoms_Å": {"Si": [2.32, 2.32, 2.33, 2.33]}, "guest_off_its_site_Å": 0.2, "largest_move_of_a_host_atom_Å": 0.17, "the_cell's_moment_μB": 1, "moment_on_the_guest_μB": 0.27, "highest_filled_orbital": {"eV": 0.56, "percent_on_the_guest": 21}, "lowest_empty_orbital": {"eV": 1.29, "percent_on_the_guest": 22}}}}, "DD-RSH-CAM": {"moments_and_shares": "Hirshfeld's and Voronoi's, in our DFT code", "nearest_atoms_of_the_replaced_atom_Å": {"Si": [2.35, 2.35, 2.36, 2.36]}, "by_charge": {"+1": {"nearest_atoms_Å": {"Si": [2.36, 2.37, 2.38, 2.38]}, "guest_off_its_site_Å": 0.07, "largest_move_of_a_host_atom_Å": 0.11, "the_cell's_moment_μB": 1, "moment_on_the_guest_μB": 0.24, "highest_filled_orbital": {"eV": -0.23, "percent_on_the_guest": 18}, "lowest_empty_orbital": {"eV": 0.6, "percent_on_the_guest": 20}}, "0": {"nearest_atoms_Å": {"Si": [2.32, 2.33, 2.36, 2.36]}, "guest_off_its_site_Å": 0.21, "largest_move_of_a_host_atom_Å": 0.25, "the_cell's_moment_μB": 0, "highest_filled_orbital": {"eV": -0.11, "percent_on_the_guest": 16}, "lowest_empty_orbital": {"eV": 1.17, "percent_on_the_guest": 20}}, "-1": {"no_atom_moved_in_this_functional": true, "nearest_atoms_Å": {"Si": [2.3, 2.31, 2.32, 2.32]}, "guest_off_its_site_Å": 0.2, "largest_move_of_a_host_atom_Å": 0.17, "the_cell's_moment_μB": 1, "moment_on_the_guest_μB": 0.26, "highest_filled_orbital": {"eV": 0.55, "percent_on_the_guest": 20}, "lowest_empty_orbital": {"eV": 1.27, "percent_on_the_guest": 20}}}}}, "structure": {"host": {"relaxed_in": "r²SCAN", "relaxed_by": "our DFT code", "origin_choice": 2, "cell": {"a": 5.444}, "sites": [["Si", "8a", 0.125, 0.125, 0.125]], "starting_structure": "a measured one from the Crystallography Open Database"}, "defect_in_r²SCAN": {"supercell_vectors_Å": [[8.167, -8.167, 0.0], [8.167, 0.0, 8.167], [0.0, -8.167, 8.167]], "the_16_nearest_atoms_from_the_guest_by_charge_Å": {"+2": [["Si", -1.35, -1.33, -1.43], ["Si", 1.35, 1.34, -1.41], ["Si", 1.42, -1.39, 1.31], ["Si", -1.4, 1.4, 1.31], ["Si", -0.02, -2.72, 2.66], ["Si", 0.04, 2.74, 2.65], ["Si", -2.74, -0.02, 2.66], ["Si", 2.75, 0.04, 2.66], ["Si", -2.71, -2.71, -0.07], ["Si", 2.72, 2.72, -0.07], ["Si", 2.75, -2.74, -0.12], ["Si", -2.74, 2.75, -0.12], ["Si", -0.03, 2.71, -2.78], ["Si", 0.05, -2.7, -2.79], ["Si", -2.71, 0.06, -2.79], ["Si", 2.72, -0.04, -2.79]], "+1": [["Si", -1.42, -1.41, -1.22], ["Si", 1.42, 1.4, -1.25], ["Si", -1.38, 1.33, 1.39], ["Si", 1.35, -1.36, 1.39], ["Si", 0.0, 2.71, -2.64], ["Si", 0.0, -2.72, -2.63], ["Si", 2.72, -0.01, -2.64], ["Si", -2.73, 0.0, -2.64], ["Si", -2.73, 2.72, 0.0], ["Si", 2.72, -2.73, 0.0], ["Si", 0.01, 2.71, 2.75], ["Si", 2.72, 0.01, 2.76], ["Si", -0.02, -2.73, 2.76], ["Si", -2.74, -0.03, 2.76], ["Si", 2.76, 2.75, 0.07], ["Si", -2.77, -2.77, 0.08]], "0": [["Si", -1.48, -1.47, -0.97], ["Si", 1.47, 1.45, -1.04], ["Si", -1.33, 1.26, 1.47], ["Si", 1.27, -1.32, 1.47], ["Si", -0.05, -2.73, -2.45], ["Si", 0.04, 2.71, -2.48], ["Si", -2.73, -0.06, -2.46], ["Si", 2.72, 0.04, -2.48], ["Si", -2.73, 2.69, 0.15], ["Si", 2.7, -2.73, 0.15], ["Si", -0.01, 2.68, 2.87], ["Si", 2.69, -0.02, 2.87], ["Si", 2.8, 2.79, 0.25], ["Si", -0.02, -2.72, 2.87], ["Si", -2.73, -0.02, 2.88], ["Si", -2.83, -2.84, 0.25]], "-1": [["Si", -1.45, -1.43, -1.07], ["Si", 1.44, 1.42, -1.1], ["Si", -1.27, 1.21, 1.52], ["Si", 1.23, -1.26, 1.52], ["Si", 0.04, 2.71, -2.51], ["Si", 2.72, 0.04, -2.51], ["Si", -0.06, -2.73, -2.5], ["Si", -2.74, -0.07, -2.51], ["Si", -2.69, 2.65, 0.18], ["Si", 2.66, -2.68, 0.18], ["Si", 2.76, 2.76, 0.21], ["Si", -0.02, 2.67, 2.89], ["Si", -2.79, -2.78, 0.21], ["Si", 2.68, -0.02, 2.9], ["Si", -0.01, -2.71, 2.89], ["Si", -2.71, -0.01, 2.9]]}}}, "notes": {"on all the methods": ["Charges from +2 to −2 were calculated, in a supercell of 54 atoms whose images lie 11.5 Å apart. There, at one mean-value k-point, away from Γ, VASP relaxed 38 defect structures with PBEsol, and then, with r²SCAN, the best at each charge that the defect held. A relaxation stops, often at its first step in the second functional, once it is predicted to gain under 4 meV more in the first or 8 meV in the second (16 after its first step), and that gain is counted. One that runs out of steps may have up to 50 meV left. The size correction (after Kumagai and Oba) uses a static permittivity of 11.7. Of the structures in PBEsol, 20 began from random distortions, at charges of +2, +1, 0, −1 and −2. Where PBEsol left other forms near the best there, the lowest few were relaxed in r²SCAN too. That stage found no clearly lower state that is counted.", "At a charge of 0 the larger supercell changed the energy by far more than is usual, so the two cells may have relaxed to different structures, and the energies and levels there are less sure.", "Only the nearest neighbours are listed, so longer bonds may be left out.", "Every value leaves out spin–orbit coupling, which in r²SCAN narrows the host's gap by 0.02 eV (2%). It is strong in the 5d shell of Pt, so any level or spin that involves that shell is less sure.", "The host was relaxed with its symmetry kept. On a coarser k-mesh that both codes took, VASP's gap with the supercell's PAW files differs from our DFT code's in HSE06 by +0.010 eV (+0.9%), and in DD-RSH-CAM by +0.034 eV (+3.1%).", "DD-RSH-CAM's share of exact exchange comes from the electronic permittivity in r²SCAN, and wasn't made self-consistent. Fitted to the screening in the random-phase approximation on r²SCAN's bands, its inverse range is 1.23 Å⁻¹.", "The search can still miss a lower structure. In 91 settled defects of a random sample, twelve further random starting structures at each charge that they held lowered the least energy at some Fermi level by over 0.1 eV in 11, in r²SCAN's first supercell. The median of those falls was 0.4 eV (17% of the gap), and the largest 1.9 eV. Counting unstable charges too, 27 of 424 states fell by over 0.1 eV. This record's values include no such further random structures.", "To scale any error here, 0.1 eV is 8.8% of this crystal's gap in HSE06. The tests and other runs of ours that the methods' notes cite mostly used earlier builds of the programs."], "on r²SCAN": ["Aligned by the mean electrostatic potential, HSE06's valence-band top lies 0.26 eV below r²SCAN's, and its conduction-band bottom 0.09 eV above r²SCAN's, whose gap is 0.79 eV with the supercell's settings. Unless it is said below, a deep level stays put while those edges move, so its depth changes by that edge's shift.", "With r²SCAN, VASP also relaxed the states that are stable or nearly so in a larger supercell, of 128 atoms whose images lie 15.4 Å apart, and corrected them likewise. That changed their energies by −0.05 eV at +2, +0.21 eV at +1, +0.46 eV at 0, +0.39 eV at −1 and +0.38 eV at −2. In that cell they and the perfect crystal were last relaxed with four k-points in place of one, which by itself changed their energies by up to 0.23 eV. The results include those changes, while the structures and the relaxation that follows a capture are the first cell's. Any other charge takes the change of the nearest one that was repeated. Counting from the valence-band top, the first cell alone gave (+1/0) at 0.21 eV; (0/−1) at 1.04 eV. A still larger cell might move (+2/+1), (+1/0) and the formation energy by up to as much again, either way.", "At a charge of 0, it has 4 Si at 2.30 to 2.35 Å, where Si had 4 Si at 2.36 Å. At a charge of −1, with one unpaired electron and 42% of the atoms' spin on one Pt, it has 4 Si at 2.31 Å, where Si had 4 Si at 2.36 Å. At a charge of +1, with one unpaired electron and 54% of the atoms' spin on one Pt and one Si, it has 4 Si at 2.35 Å, where Si had 4 Si at 2.36 Å. At a charge of +2, it has 4 Si at 2.37 Å, where Si had 4 Si at 2.36 Å.", "At a charge of +1 the defect can capture an electron from the conduction-band bottom, which frees 0.68 eV. The atoms then move, by 2.7 amu^½ Å in mass-weighted distance, and give 0.17 eV to phonons. By the forces that set off that motion, the phonons' mean energy is 34 meV. Any error in HSE06's gap passes into these energies. This isn't the light of a transition within Pt's own d or f shells, which wasn't calculated. In our tests of an earlier version of this method in GaN, emission peaks were 0.15 to 0.9 eV too low, or 4 to 26% of its gap. In r²SCAN a larger supercell with four k-points makes the relaxation energy 76% lower. If the defect's level is nearly degenerate, those four can hide a real Jahn–Teller distortion, and that cell's value may itself be too low. Neither cell's value is known to be right. This capture's own is the first cell's, so it and the distance, Huang–Rhys factor, barrier and emission that go with it can't be trusted. The zero-phonon line doesn't depend on it.", "Where Pt has a partly filled d or f shell, its levels are less sure, since r²SCAN misplaces such a shell. That near the valence-band top, and at so high a charge, (+2/+1) may not lie in the gap at all, given the error of the correction for the cell's size.", "The level (+2/+1) lies inside r²SCAN's own valence band, and would leave the gap if it moved with that edge to HSE06's.", "The chemical potentials rest on energies at 0 K in r²SCAN, by our DFT code, of the elements, the host and any competing phases, each relaxed within its symmetry and searched for lower magnetic states in small cells. Those phases were picked from lists of known and predicted crystals by earlier calculations and learned potentials' estimates, so one may have been missed. Unmeasured cells that seem to be only the host with a little of the guest weren't counted."], "on HSE06": ["Our DFT code then relaxed the perfect cell and six of the defect's structures in HSE06, on the same lattice. The perfect cell's atoms hardly moved. The valence-band top is the perfect cell's highest level, moved by HSE06's step from its k-point to the true top, and the gap of 1.1 eV is HSE06's by our DFT code.", "At each structure's end our DFT code searched for a lower electronic state, with the net spin free. The atoms were held in that search, so it can miss a state that is lower only once they have moved. For the states that count it found none more than 0.03 eV lower.", "With r²SCAN, VASP also relaxed the states that are stable or nearly so in a larger supercell, of 128 atoms whose images lie 15.4 Å apart, and corrected them likewise. That changed their energies by −0.05 eV at +2, +0.21 eV at +1, +0.46 eV at 0, +0.39 eV at −1 and +0.38 eV at −2. In that cell they and the perfect crystal were last relaxed with four k-points in place of one, which by itself changed their energies by up to 0.23 eV. HSE06 wasn't run in that cell, and its energies at those charges are given the same changes. A still larger cell might move a level by up to as much again, either way. Any other charge takes the change of the nearest one that was repeated.", "As the Fermi level rises through the gap, the defect's charge goes from +1 to 0, then −1. (+1/0) lies 0.34 eV above the valence-band top and 0.80 eV below the conduction-band bottom. (0/−1) lies 0.90 eV above the valence-band top and 0.24 eV below the conduction-band bottom.", "Counting from the valence-band top, the study from r²SCAN's energies, in the same gap, has (+2/+1) at 0.03 eV; (+1/0) at 0.46 eV; (0/−1) at 0.96 eV.", "At a charge of 0, it has 4 Si at 2.32 to 2.36 Å, where Si had 4 Si at 2.36 Å. At a charge of +1, with one unpaired electron and 54% of the atoms' spin on one Pt and two Si, it has 4 Si at 2.38 Å, where Si had 4 Si at 2.36 Å. At a charge of −1, with one unpaired electron, it has 4 Si at 2.32 Å, where Si had 4 Si at 2.36 Å.", "The defect's own relaxation in HSE06 gained 0.02 eV at +2, 0.01 eV at +1, 0.01 eV at 0, 0.00 eV at −1 and 0.00 eV at −2.", "At a charge of +1 the defect can capture an electron from the conduction-band bottom, which frees 0.80 eV. The atoms then move, by 2.7 amu^½ Å in mass-weighted distance, and give 0.23 eV to phonons. By the forces that set off that motion, the phonons' mean energy is 35 meV. Any error in HSE06's gap passes into these energies. This isn't the light of a transition within Pt's own d or f shells, which wasn't calculated. This hybrid's light, as it's calculated here, wasn't checked against measurement. In r²SCAN a larger supercell with four k-points makes the relaxation energy 76% lower. If the defect's level is nearly degenerate, those four can hide a real Jahn–Teller distortion, and that cell's value may itself be too low. Neither cell's value is known to be right. This capture's own is the first cell's, so it and the distance, Huang–Rhys factor, barrier and emission that go with it can't be trusted. The zero-phonon line doesn't depend on it.", "Where Pt has a partly filled d or f shell, its levels are less sure, since its starting structures and spins come from semilocal functionals, and a hybrid too can misplace such a shell."], "on DD-RSH-CAM": ["Our DFT code then relaxed the perfect cell and six of the defect's structures in DD-RSH-CAM, on the same lattice. The perfect cell's atoms hardly moved. The valence-band top is the perfect cell's highest level, moved by DD-RSH-CAM's step from its k-point to the true top, and the gap of 1.1 eV is DD-RSH-CAM's by our DFT code. DD-RSH-CAM's share of exact exchange falls from 100% at short range to 8% at long range, which is the inverse of the crystal's electronic permittivity, and is half way between at 0.4 Å.", "At each structure's end our DFT code searched for a lower electronic state, with the net spin free. The atoms were held in that search, so it can miss a state that is lower only once they have moved. For the states that count it found none more than 0.03 eV lower.", "With r²SCAN, VASP also relaxed the states that are stable or nearly so in a larger supercell, of 128 atoms whose images lie 15.4 Å apart, and corrected them likewise. That changed their energies by −0.05 eV at +2, +0.21 eV at +1, +0.46 eV at 0, +0.39 eV at −1 and +0.38 eV at −2. In that cell they and the perfect crystal were last relaxed with four k-points in place of one, which by itself changed their energies by up to 0.23 eV. DD-RSH-CAM wasn't run in that cell, and its energies at those charges are given the same changes. A still larger cell might move a level by up to as much again, either way. Any other charge takes the change of the nearest one that was repeated.", "As the Fermi level rises through the gap, the defect's charge goes from +1 to 0, then −1. (+1/0) lies 0.35 eV above the valence-band top and 0.73 eV below the conduction-band bottom. (0/−1) lies 0.91 eV above the valence-band top and 0.18 eV below the conduction-band bottom.", "Counting from the valence-band top, the study from r²SCAN's energies, in HSE06's gap of 1.1 eV, has (+2/+1) at 0.03 eV; (+1/0) at 0.46 eV; (0/−1) at 0.96 eV. That puts (+2/+1) 1.11 eV, (+1/0) 0.68 eV and (0/−1) 0.18 eV below HSE06's conduction-band bottom.", "At a charge of 0, it has 4 Si at 2.32 to 2.36 Å, where Si had 4 Si at 2.36 Å. At a charge of +1, with one unpaired electron and 53% of the atoms' spin on one Pt and two Si, it has 4 Si at 2.37 Å, where Si had 4 Si at 2.36 Å. At a charge of −1, with one unpaired electron, it has 4 Si at 2.31 Å, where Si had 4 Si at 2.36 Å.", "The defect's own relaxation in DD-RSH-CAM gained 0.01 eV at +2, 0.01 eV at +1, 0.01 eV at 0, 0.00 eV at −1 and 0.00 eV at −2.", "At a charge of +1 the defect can capture an electron from the conduction-band bottom, which frees 0.73 eV. The atoms then move, by 2.7 amu^½ Å in mass-weighted distance, and give 0.22 eV to phonons. By the forces that set off that motion, the phonons' mean energy is 34 meV. Any error in DD-RSH-CAM's gap passes into these energies. This isn't the light of a transition within Pt's own d or f shells, which wasn't calculated. This hybrid's light, as it's calculated here, wasn't checked against measurement. In r²SCAN a larger supercell with four k-points makes the relaxation energy 76% lower. If the defect's level is nearly degenerate, those four can hide a real Jahn–Teller distortion, and that cell's value may itself be too low. Neither cell's value is known to be right. This capture's own is the first cell's, so it and the distance, Huang–Rhys factor, barrier and emission that go with it can't be trusted. The zero-phonon line doesn't depend on it.", "Where Pt has a partly filled d or f shell, its levels are less sure, since its starting structures and spins come from semilocal functionals, and a hybrid too can misplace such a shell."]}, "run_times": ["HSE06 single point, with a search for lower states, in our DFT code (54 atoms): 12 s on one H100.", "HSE06 relaxation, with a search for lower states, in our DFT code (54 atoms): 10 s on one H100.", "HSE06 band edges of the host in our DFT code (2 atoms): 4 s on 16 vCPUs (AMD EPYC).", "HSE06 relaxation, with a search for lower states, in our DFT code, 6 runs (54 atoms): 11 to 34 s each on one H200.", "DD-RSH-CAM single point, with a search for lower states, in our DFT code, 2 runs (54 atoms): 12 to 18 s each on one H100.", "DD-RSH-CAM relaxation, with a search for lower states, in our DFT code, 3 runs (54 atoms): 13 to 22 s each on one H100.", "DD-RSH-CAM band edges of the host in our DFT code (2 atoms): 4 s on 16 vCPUs (AMD EPYC).", "DD-RSH-CAM relaxation, with a search for lower states, in our DFT code, 4 runs (54 atoms): 22 to 39 s each on one H200.", "HSE06 single point, with a search for lower states, in our DFT code (54 atoms): 10 s on one H200.", "HSE06 single point of a reference in our DFT code, 2 runs (1 to 2 atoms): 7 to 9 s each on 8 vCPUs (AMD EPYC).", "r²SCAN single point, with a search for lower states, in our DFT code, 5 runs (54 atoms): 46 to 77 s each on 8 vCPUs (AMD EPYC).", "r²SCAN single point of a reference in our DFT code, 2 runs (1 to 2 atoms): 2 to 3 s each on 8 vCPUs (AMD EPYC).", "G₀W₀ of the host in our DFT code (2 atoms): 4 s on 32 vCPUs (AMD EPYC).", "G₀W₀ of a doped supercell in our DFT code, 2 runs (54 atoms): 19 to 28 s each on 32 vCPUs (AMD EPYC)."]}